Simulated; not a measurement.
{"property": "core-level binding energies and their shifts (XPS)", "surface": "bare cubic TaN(100), distorted", "species": "EtCOOH (propionic acid), adsorbed whole. 2 of its O are each bonded to 1 Ta of the surface; 1 of its C is bonded to 1 N of the surface.", "series": ["Core levels after adsorption of the carboxylic acids, RCOOH, on bare cubic TaN(100), distorted, changing the group R", "Core levels after adsorption of ethyl compounds, EtX, on bare cubic TaN(100), distorted, changing the head group X", "Core levels after adsorption of EtCOOH on the bare (100) faces of cubic nitrides and carbides, changing the compound"], "slab": "The slab was cut from the bulk crystal, with 3 atomic layers. The lowest is held at the bulk's places. The best arrangements from annealing with the learned potential PET-MAD-S were at most 0.01 eV lower in DFT. Here its cell has 48 Ta, 48 N, 3 C, 2 O and 6 H in all, on 1.54 nm², which makes 0.65 of the added species per nm². Real cubic TaN has vacancies. This perfect, thin slab distorts, which lifts one top N in four and lowers the energy by about 0.17 eV for each top Ta. That pattern is this cell's, not a measured one, and an adsorbate can change it. The clean face is metastable, as a rearranged form of a slab of 64 atoms lies about 0.9 eV lower in r²SCAN+rVV10.", "definition": "A binding energy is the energy that takes one electron out of that atom's core shell, with the other electrons relaxed and the nuclei held, as in the main line of an X-ray photoelectron spectrum (XPS). It counts from the Fermi level. For a shift from a gas, the clean face's work function is added. A shift is this line less the other, so that a positive one is a higher binding energy. Its initial-state part is the change in the depth of the shell's Kohn–Sham level without a hole, and its final-state part is the rest, which is negative where the hole is better screened. Satellites, multiplets and vibrations are left out.", "method": "Plane-wave PAW DFT in VASP 6.6.1, in r²SCAN, RPBE and PBEsol, all on that one structure, with a cutoff of 450 eV, real-space projectors, Gaussian smearing of 0.15 eV, a Γ-centred 3×3 mesh, and the Coulomb kernel cut off across the vacuum. The PAW files are Ta_pv, N_GW, C, O and H. Each energy is the difference of two self-consistent total energies, with and without the hole (ΔSCF). The hole is spherical and has no spin, and the rest of the core is frozen. The runs have no spin. The electron goes to the Fermi level. Our own classical correction, for a charge and its mirror image with the calculated dipole, takes out the repulsion of the hole's periodic images. Charges are Bader's, from critic2, and count the hole's own. They're only a rough guide to a shift, since a hole makes its atom's basin swell, and the border between two atoms of one element moves easily. So a species' gain of Bader electrons overstates what the hole draws from the slab, most of all where its atom is bonded to the surface. A bond here is a distance within about 0.4 Å of the sum of two covalent radii.", "scale": "The calculation gives only differences, so each functional is made to match one measured line of each element, which no shift depends on: O 1s at 539.9 eV in H2O gas (as given by Ozaki et al., 2016); C 1s at 290.84 eV in CH4 gas (as given by Wang and Chong, 2025); Ta 4f7/2 at 21.6 eV from the Fermi level in tantalum (as given by the X-Ray Data Booklet); N 1s at 405.52 eV in NH3 gas (as given by Jana and Herbert, 2023).", "known_errors": "Our lab check was on faces of metals, clean and with atoms or small molecules. r²SCAN missed 19 measured shifts of the substrate's own top atoms by 0.07 eV on average, or 20% of their mean size (RPBE by 0.06 eV and PBEsol by 0.06 eV), and by 0.1 at most, and had the right sign in 15 of the 15 of 0.2 eV or more. It missed 34 binding energies by 0.20 eV on average, or 0.05% (RPBE by 0.26 eV and PBEsol by 0.27 eV), and by 0.7 at most. In a change of those from one species or surface to another it missed by 0.29 eV, or 23% of the changes' mean size. That met our own marks. It had no case like this one, with such a species on this sort of substrate, so these values' errors may be larger. The scale of Ta is set in a metallic crystal, and carries over to other materials less well. On such scales r²SCAN's binding energies of gases were off from measurements by -0.1 to +0.1 eV for Sn, -1.2 to -0.3 eV for Ti, -1.1 to -0.3 eV for Cr, +0.3 to +0.4 eV for Fe and +0.2 to +0.9 eV for Co (at most 0.3%), and no other element was tested. A distance between such a line and another element's has that error too, and shifts between like compounds should be surer. On the molecules by which we chose the PAW files, r²SCAN's shifts differed on average from those of all-electron PySCF, whose whole core relaxes, by 0.03 eV for O (2%; 8 molecules; 0.05 eV in the final-state part alone), 0.05 eV for C (1%; 10 molecules; 0.03 eV in the final-state part alone), 0.19 eV for Ta (6%; 3 molecules; 0.07 eV in the final-state part alone) and 0.04 eV for N (1%; 8 molecules; 0.02 eV in the final-state part alone). In tests on Al, Cu or Ru, a line moved by 0.02 eV on average and 0.07 at most with the holes twice as far apart, at the same coverage (6 holes, in PBEsol); by 0.01 eV on average and 0.02 at most with a finer k-mesh (6 holes, in PBEsol); by 0.04 eV on average and 0.14 at most with a cutoff of 600 eV and exact projectors (6 holes, in r²SCAN). At the top of a tall species the holes' distance moved one by 0.11 eV. No thicker slab of a metal was tested. No shift of a surface species from a free molecule was checked against measurements, and such a one also has the error of the face's vacuum level. The lines are for this coverage, and include the field of the species in the other cells. In three PBEsol tests outside metals, a quarter of the coverage moved a line by 0.14 to 0.37 eV, or 14 to 27% of the species' change to the vacuum level. A line also depends on its structure: bonds 0.02 Å shorter moved one molecule's Hf 4f by 0.22 eV.", "substrate": {"about": "Its own lines are of a hole in a supercell of 128 atoms of the bulk crystal, at the slab's calculated lattice. The scales' crystals have lattices of their own, so even a pure metal's line can differ a little from the one that sets its scale.", "doubt": "Ta's levels in the clean slab's middle lie 0.8 eV higher than the bulk's, from the Fermi level in r²SCAN. So the slab is probably too thin, or too distorted, and its lines and shifts may be off by as much.", "binding_energy_eV": {"Ta 4f7/2": {"r²SCAN": 24.02, "RPBE": 23.92, "PBEsol": 23.89}, "N 1s": {"r²SCAN": 398.42, "RPBE": 398.45, "PBEsol": 398.64}}, "clean_face's_work_function_eV": {"r²SCAN": 3.28, "RPBE": 3.18, "PBEsol": 3.49}, "work_function_with_the_species_in_r²SCAN_eV": 3.01}, "lines": [{"line": "O 1s", "atom": "O1", "which_is": "O in EtCOOH, bonded to C, and to Ta of the surface", "atoms_like_it_with_itself": 1, "bond_lengths_ang": {"C": [1.34], "surface Ta": [2.09]}, "height_over_the_clean_face's_outermost_heavy_atom_ang": 1.5, "binding_energy_eV": {"r²SCAN": 531.83, "RPBE": 531.77, "PBEsol": 531.86}, "shifts": [{"from": "free EtCOOH's O bonded to C", "eV": {"RPBE": -3.0, "PBEsol": -2.77}, "initial-state_part_in_r²SCAN_eV": -0.02, "final-state_part_in_r²SCAN_eV": -2.93}], "in_r²SCAN": {"bader_charge_without_and_with_the_hole_e": [-1.23, -0.73], "species'_gain_of_bader_electrons_with_the_hole": 0.52, "correction_for_the_hole's_images_already_included_eV": -0.02}}, {"line": "C 1s", "atom": "C2", "which_is": "C in EtCOOH, bonded to 2 O and C, and to N of the surface", "atoms_like_it_with_itself": 1, "bond_lengths_ang": {"O": [1.34, 1.54], "C": [1.51], "surface N": [1.48]}, "height_over_the_clean_face's_outermost_heavy_atom_ang": 1.6, "binding_energy_eV": {"r²SCAN": 288.94, "RPBE": 288.74, "PBEsol": 288.8}, "shifts": [{"from": "free EtCOOH's C bonded to 2 O and C", "eV": {"r²SCAN": -2.75, "RPBE": -2.75, "PBEsol": -2.58}, "initial-state_part_in_r²SCAN_eV": 0.56, "final-state_part_in_r²SCAN_eV": -3.31}], "in_r²SCAN": {"bader_charge_without_and_with_the_hole_e": [1.3, 0.17], "species'_gain_of_bader_electrons_with_the_hole": 0.97, "correction_for_the_hole's_images_already_included_eV": -0.01}}, {"line": "O 1s", "atom": "O3", "which_is": "O in EtCOOH, bonded to H and C, and to Ta of the surface", "atoms_like_it_with_itself": 1, "bond_lengths_ang": {"H": [0.97], "C": [1.54], "surface Ta": [2.25]}, "height_over_the_clean_face's_outermost_heavy_atom_ang": 1.6, "binding_energy_eV": {"r²SCAN": 533.73, "RPBE": 533.61, "PBEsol": 533.65}, "shifts": [{"from": "free EtCOOH's O bonded to H and C", "eV": {"r²SCAN": -3.0, "RPBE": -3.09, "PBEsol": -2.87}, "initial-state_part_in_r²SCAN_eV": 0.13, "final-state_part_in_r²SCAN_eV": -3.13}], "in_r²SCAN": {"bader_charge_without_and_with_the_hole_e": [-1.18, -0.82], "species'_gain_of_bader_electrons_with_the_hole": 0.59, "correction_for_the_hole's_images_already_included_eV": -0.01}}, {"line": "C 1s", "atom": "C4", "which_is": "C in EtCOOH, bonded to 3 H and C", "atoms_like_it_with_itself": 1, "bond_lengths_ang": {"H": [1.09, 1.09, 1.1], "C": [1.52]}, "height_over_the_clean_face's_outermost_heavy_atom_ang": 2.7, "binding_energy_eV": {"r²SCAN": 285.92, "RPBE": 285.82, "PBEsol": 285.7}, "shifts": [{"from": "free EtCOOH's C bonded to 3 H and C", "eV": {"r²SCAN": -1.74, "RPBE": -1.88, "PBEsol": -1.76}, "initial-state_part_in_r²SCAN_eV": 0.59, "final-state_part_in_r²SCAN_eV": -2.33}], "in_r²SCAN": {"bader_charge_without_and_with_the_hole_e": [0.01, -1.14], "species'_gain_of_bader_electrons_with_the_hole": 0.46, "correction_for_the_hole's_images_already_included_eV": -0.04}}, {"line": "C 1s", "atom": "C5", "which_is": "C in EtCOOH, bonded to 2 H and 2 C", "atoms_like_it_with_itself": 1, "bond_lengths_ang": {"H": [1.09, 1.09], "C": [1.51, 1.52]}, "height_over_the_clean_face's_outermost_heavy_atom_ang": 2.8, "doubt": "With a hole in every cell the work function is under 2 eV, so the species probably draws too many electrons. In one such test, putting the holes twice as far apart cut those by 30%, and the line by 0.11 eV.", "binding_energy_eV": {"r²SCAN": 286.13, "RPBE": 286.07, "PBEsol": 286.0}, "shifts": [{"from": "free EtCOOH's C bonded to 2 H and 2 C", "eV": {"r²SCAN": -2.02, "RPBE": -2.09, "PBEsol": -1.97}, "initial-state_part_in_r²SCAN_eV": 0.04, "final-state_part_in_r²SCAN_eV": -2.06}], "in_r²SCAN": {"bader_charge_without_and_with_the_hole_e": [0.01, -1.09], "species'_gain_of_bader_electrons_with_the_hole": 0.5, "correction_for_the_hole's_images_already_included_eV": -0.06}}, {"line": "Ta 4f7/2", "atom": "Ta6", "which_is": "surface Ta bonded to 5 N, and to O of the species", "atoms_like_it_with_itself": 2, "bond_lengths_ang": {"N": [2.21, 2.23, 2.26, 2.26, 2.31], "species O": [2.25]}, "height_over_the_clean_face's_outermost_heavy_atom_ang": -0.6, "binding_energy_eV": {"r²SCAN": 23.9, "RPBE": 23.76, "PBEsol": 23.72}, "shifts": [{"from": "the substrate's own line", "eV": {"r²SCAN": -0.13, "RPBE": -0.16, "PBEsol": -0.17}, "initial-state_part_in_r²SCAN_eV": -0.26, "final-state_part_in_r²SCAN_eV": 0.13}], "in_r²SCAN": {"bader_charge_without_and_with_the_hole_e": [1.78, 1.28], "range_of_the_like_atoms'_initial-state_shifts_from_this_one_eV": [0.0, 0.08], "correction_for_the_hole's_images_already_included_eV": 0.0}}, {"line": "N 1s", "atom": "N7", "which_is": "surface N bonded to 4 Ta, and to C of the species", "atoms_like_it_with_itself": 1, "bond_lengths_ang": {"Ta": [2.2, 2.2, 2.26, 2.28], "species C": [1.48]}, "height_over_the_clean_face's_outermost_heavy_atom_ang": 0.3, "binding_energy_eV": {"r²SCAN": 398.52, "RPBE": 398.56, "PBEsol": 398.72}, "shifts": [{"from": "the substrate's own line", "eV": {"r²SCAN": 0.09, "RPBE": 0.11, "PBEsol": 0.09}, "initial-state_part_in_r²SCAN_eV": -0.31, "final-state_part_in_r²SCAN_eV": 0.4}], "in_r²SCAN": {"bader_charge_without_and_with_the_hole_e": [-1.46, -1.3], "correction_for_the_hole's_images_already_included_eV": 0.0}}], "agreement_of_the_functionals": {"shifts_whose_sign_they_agree_on": 6, "shifts_whose_sign_they_disagree_on": 0, "other_shifts_within_0.1_eV_of_zero_in_one_or_more": 1, "their_mean_span": "0.14 eV, or 8% of the shifts' mean size"}, "clean_face's_top_atoms'_binding_energies_in_r²SCAN_eV": ["N bonded to 5 Ta, 0.0 Å deep: 397.65", "Ta bonded to 5 N, 0.7 Å deep: 23.85", "N bonded to 5 Ta, 0.6 Å deep: 397.33"], "structure": {"about": "In Å, with z along the outward normal. The atoms with lines are numbered, and the rest of the species and the slab's nearest atoms follow.", "cell_ang": [[12.409, 0.0, 0.0], [0.0, 12.409, 0.0], [0.0, 0.0, 19.0]], "atoms": ["O1 0.00 0.00 0.00", "C2 0.83 -1.06 0.08", "O3 -0.02 -2.35 0.10", "C4 2.74 0.09 1.18", "C5 1.75 -1.07 1.27", "Ta6 -0.04 -2.66 -2.12", "N7 1.46 -1.21 -1.25", "H 3.36 0.16 2.08", "H 3.44 -0.04 0.34", "H 2.21 1.04 1.05", "H 2.27 -2.03 1.30", "H 1.14 -0.98 2.17", "H -0.88 -2.07 0.44", "Ta -0.07 0.27 -2.07", "Ta 2.84 -2.66 -2.17", "Ta 2.82 0.25 -2.17", "N -0.22 -2.57 -4.33", "N 1.44 -4.31 -1.86", "N -1.77 -1.20 -2.09", "N -1.69 -4.29 -2.06", "N 4.50 -1.20 -2.06", "Ta 1.43 -1.18 -4.16", "Ta 1.23 -4.29 -4.21", "Ta -1.50 -4.31 -4.24", "N 1.44 1.93 -1.90", "Ta -1.93 -1.20 -4.25", "Ta -0.04 -5.92 -2.19", "N 4.50 1.90 -2.07", "N -1.69 1.91 -2.06", "Ta -3.40 -2.83 -2.19"]}, "run_times": ["the ground state of a slab in VASP, in PBEsol and then RPBE and then r²SCAN (107 atoms): 1,311 s on 16 vCPUs (AMD EPYC).", "a core hole of a slab in VASP, in PBEsol and then RPBE and then r²SCAN, 7 runs (107 atoms): 1,819 to 4,086 s each on 16 vCPUs (AMD EPYC, Intel Xeon)."]}